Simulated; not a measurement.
{"formula": "Ba4RhSn", "space_group": "C2/c", "property": "orbital make-up of the electronic states", "method": {"name": "r²SCAN, with Löwdin's projections of the states", "program": "our DFT code", "known_error": "In our tests on 61 crystals, our DFT code and VASP agreed within 0.05 eV on a centre and 1 point on a share nine times in ten, but another choice of orbitals often changes a share by 10 to 60% of itself, and typically moves a centre by 0.1 eV, or by 0.3 for an early metal's d and 0.7 for a metal's p."}, "notes": ["Our DFT code projects the states on free atoms' orbitals, made orthogonal by Löwdin's method, and our own script averages over energy, so counts and shares are approximate.", "A shell's centre is the mean energy of the middle 80% of its filled states, over all its element's atoms, and its marks are the means around their 10% and 90% points. Its count includes its share of the bonds, so a formally empty shell has one too.", "Energies are from the Fermi level, and states are counted down to −12 eV, or −17 for Ba 5p, Sn 5s and Sn 5p. A shell may have gaps between its marks, so its centre is a mean and needn't be a level. Weight in a distant band can pull a mark far out, and the centre too.", "Densities of states are of both spins, and are converged to about 5%, except beside narrow peaks and in dips. Those at the Fermi level are averaged over about 0.1 eV, so beside a steep edge they take in its tail.", "The rest of the states lies in shells that aren't named, such as most elements' outer s, or in no orbital, as between the atoms. Most metals' empty p shells aren't projected on, so their neighbours' counts and shares take in part of that weight.", "The empty d shell of Ba is projected on for the shares, and not for the counts.", "The d shell of Ba is wide enough to take in part of the neighbours' states, so its weight at the Fermi level can be too high.", "These states are calculated without spin–orbit coupling, which would split Ba 5p and Sn 5p."], "caution": "The crystal's structure or ground state is in some doubt; see the notes after the results.", "structure": {"cell": {"a": 10.266, "b": 14.934, "c": 7.231, "beta": 119.18}, "sites": [["Ba", "8f", 0.1131, 0.166, 0.0756], ["Ba", "8f", 0.212, 0.4326, 0.3135], ["Rh", "4e", 0, 0.998, 0.25], ["Sn", "4e", 0, 0.6328, 0.25]], "relaxed_in": "r²SCAN", "starting_structure": "a calculated one from the Alexandria database"}, "values": {"filled_shells": {"Ba 5p": {"electrons_per_atom": 6.0, "centre_eV": -14.3, "lower_mark_eV": -14.7, "upper_mark_eV": -14.0}, "Rh 4d": {"electrons_per_atom": 9.0, "centre_eV": -1.87, "lower_mark_eV": -2.2, "upper_mark_eV": -1.4}, "Sn 5s": {"electrons_per_atom": 1.7, "centre_eV": -6.6, "lower_mark_eV": -6.7, "upper_mark_eV": -6.0}, "Sn 5p": {"electrons_per_atom": 4.2, "centre_eV": -1.18, "lower_mark_eV": -2.4, "upper_mark_eV": -0.6}}, "states_at_the_fermi_level_per_eV_per_atom": 0.37, "mean_states_per_eV_per_atom_in_ranges_from_the_fermi_level": {"−1.5 to 0 eV": 0.79, "−0.3 to 0 eV": 0.4, "0 to 0.3 eV": 0.6, "0 to 1.5 eV": 1.05}, "shares_at_the_fermi_level_percent": {"Ba 5d": 62, "Sn 5p": 10, "Rh 4d": 8, "the rest": 20}, "states_at_the_fermi_level_per_eV_per_atom_of_its_element": {"Ba 5d": 0.35, "Rh 4d": 0.17, "Sn 5s": 0.009, "Sn 5p": 0.22}}, "ground_state": {"method": "r²SCAN", "program": "our DFT code", "energy_above_hull_meV_per_atom": 61, "magnetic_order": "ferromagnetic", "kind_of_order_is_decided_in_this_method": false}, "notes_on_the_results": {"notes": ["Within 1.5 eV of the Fermi level the density of states, per eV and atom and averaged over about 0.1 eV, is highest (1.47) at the lower end of that range. Within 1.5 eV of the Fermi level it is lowest (0.30) at −0.55 eV.", "The remaining notes are on the crystal's structure and ground state.", "The magnetic order is undecided, since a rougher run with opposed spins, which are slight within the atomic spheres, ended near or below parallel spins and wasn't followed up. DFT often gives a metal weak moments that the real one lacks, so this one's may not be real."]}, "run_times": {"this_property": ["Our DFT code, r²SCAN single point with density of states, 2 runs (12 atoms, 150 k-points, 891-point k-mesh for the density of states, spin-polarised): 2.9 to 4.0 min each on 16 vCPUs (AMD EPYC).", "Of these, the runs added for the analysis of the shells (methods run: r²SCAN) used 64 vCPU-minutes.", "Of these, the runs added for the analysis of the Fermi level (methods run: r²SCAN) used 46 vCPU-minutes.", "A calculation may also rest on runs that weren't added for it."]}}